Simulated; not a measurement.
{"formula": "BaBe2Si2O7", "space_group": "Pmn2_1", "property": "band gap under pressure", "method": {"name": "r²SCAN, from cells of slightly less and more volume with the shape and atoms relaxed, at 0 K", "program": "dft", "known_error": "In our tests of r²SCAN on nine mostly stiff crystals without moments, the gap's dE/d ln V was on average 1.0 eV from the measured one and its dE/dP 7 meV per GPa, though a soft crystal's error per GPa can be many times that."}, "notes": ["The remaining notes are on the crystal's structure and ground state.", "The gap in r²SCAN is typically 20 to 30% too narrow, by our tests."], "structure": {"cell": {"a": 11.648, "b": 4.918, "c": 4.675}, "sites": [["Ba", "2a", 0, 0.2027, 0], ["Be", "4b", 0.2491, 0.8308, 0.007], ["Si", "4b", 0.1285, 0.675, 0.5209], ["O", "2a", 0, 0.7751, 0.4093], ["O", "4b", 0.133, 0.7302, 0.8603], ["O", "4b", 0.1394, 0.3553, 0.4522], ["O", "4b", 0.2231, 0.8663, 0.3579]], "relaxed_in": "r²SCAN", "starting_structure": "a measured one from the Crystallography Open Database"}, "values": {"gap_slope_with_pressure_meV_per_GPa": 81.9, "gap_slope_with_log_volume_eV": -7.6, "least_direct_gap_slope_with_log_volume_eV": -8.33, "hydrostatic_bulk_modulus_GPa": 92.8}, "ground_state": {"method": "r²SCAN", "program": "dft", "energy_above_hull_meV_per_atom": 0, "band_gap_eV": 6.62, "magnetic_order": "none"}, "notes_on_the_results": {"notes": ["With 2% less and more volume (steps of 0.02 in ln V), and the shape and atoms relaxed, the pressure changes by +1.93 and −1.78 GPa, which is a bulk modulus of 92.8 GPa. Each 1% of volume changes a by 0.37%, b by 0.29% and c by 0.34%.", "The r²SCAN gap changes by +151 meV when squeezed and by −153 meV when stretched, so dE/d ln V is −7.60 eV and dE/dP is 81.9 meV per GPa.", "The least direct gap changes by +163 meV when squeezed and by −170 meV when stretched, so its dE/d ln V is −8.33 eV and its dE/dP is 89.7 meV per GPa."]}, "run_times": {"this_property": ["r²SCAN relaxation in a fixed cell, 6 runs (24 atoms, 168 k-points): from 15 s (1 step) to 33 s (5 steps) on 16 vCPUs (AMD EPYC), summing to 2.6 min.", "r²SCAN single point with band energies, 3 runs (24 atoms, bands at 37 k-points): from 11 s (32 k-points) to 16 s (40 k-points) on 16 vCPUs, summing to 40 s.", "Together these used 52 vCPU-minutes."]}}